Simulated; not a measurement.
{"formula": "RaSr2Y6O12", "space_group": "P-6", "property": "electric field gradients and quadrupole couplings", "method": {"name": "r²SCAN", "program": "dft", "known_error": "In our tests on 74 crystals, 83 quadrupole couplings of various elements lay typically 10% from the measured ones, and within 25% four times in five, though small ones can be far off."}, "notes": ["The gradients are for atoms at rest. Vzz is the tensor's principal value of largest size. A coupling is the size of eQVzz/h, for the isotope's tabulated quadrupole moment Q (Stone, IAEA, INDC(NDS)-0833, 2021). A site's number counts its element's sites in the structure's order.", "We haven't compared a gradient at Ra with measurement, so the known error doesn't cover it.", "The values leave out spin–orbit coupling.", "The remaining notes are on the crystal's structure and ground state.", "Nearly all the compounds of Ra from which the hull is built are copies of like elements' compounds, so a missing competing phase is likelier than usual.", "The gap in r²SCAN is typically 20 to 30% too narrow, by our tests."], "values": {"sites": {"Ra": {"Vzz_1e21_V_per_m2": 61.1, "asymmetry": 0.0}, "Sr1": {"Vzz_1e21_V_per_m2": -6.39, "asymmetry": 0.0, "isotope": "87Sr", "quadrupole_coupling_size_MHz": 47.1, "highest_NQR_line_MHz": 7.86}, "Sr2": {"Vzz_1e21_V_per_m2": -9.77, "asymmetry": 0.0, "isotope": "87Sr", "quadrupole_coupling_size_MHz": 72.1, "highest_NQR_line_MHz": 12.0}, "Y1": {"Vzz_1e21_V_per_m2": 6.5, "asymmetry": 0.19}, "Y2": {"Vzz_1e21_V_per_m2": 6.6, "asymmetry": 0.3}, "O1": {"Vzz_1e21_V_per_m2": 2.17, "asymmetry": 0.06, "Vzz_axis": "at right angles to c", "isotope": "17O", "quadrupole_coupling_size_MHz": 1.34, "highest_NQR_line_MHz": 0.403}, "O2": {"Vzz_1e21_V_per_m2": 1.09, "asymmetry": 0.62, "Vzz_axis": "along c", "isotope": "17O", "quadrupole_coupling_size_MHz": 0.677, "highest_NQR_line_MHz": 0.191}, "O3": {"Vzz_1e21_V_per_m2": -1.26, "asymmetry": 0.57, "Vzz_axis": "at right angles to c (towards a neighbouring Y)", "isotope": "17O", "quadrupole_coupling_size_MHz": 0.777, "highest_NQR_line_MHz": 0.221}, "O4": {"Vzz_1e21_V_per_m2": 2.84, "asymmetry": 0.37, "Vzz_axis": "at right angles to c", "isotope": "17O", "quadrupole_coupling_size_MHz": 1.76, "highest_NQR_line_MHz": 0.514}}}, "structure": {"cell": {"a": 10.341, "c": 3.439}, "sites": [["Ra", "1a", 0, 0, 0], ["Sr", "1c", "1/3", "2/3", 0], ["Sr", "1f", "2/3", "1/3", 0.5], ["Y", "3j", 0.3488, 0.0004, 0], ["Y", "3k", 0.0014, 0.6529, 0.5], ["O", "3j", 0.1166, 0.803, 0], ["O", "3j", 0.5233, 0.395, 0], ["O", "3k", 0.1231, 0.5204, 0.5], ["O", "3k", 0.2841, 0.1029, 0.5]], "relaxed_in": "r²SCAN", "starting_structure": "a guess, made by putting other elements into another crystal's structure, with its cell estimated from like compounds, by learned potentials and a fit to DFT's volumes"}, "ground_state": {"method": "r²SCAN", "program": "dft", "energy_above_hull_meV_per_atom": 8, "magnetic_order": "none"}, "notes_on_the_results": {"notes": ["By Löwdin's projections, O1's p orbital along the axis of Vzz holds 1.66 electrons, and the two across it 1.68 each on average; O3's p orbital along the axis of Vzz holds 1.69 electrons, and the two across it 1.67 each on average; O4's p orbital along the axis of Vzz holds 1.65 electrons, and the two across it 1.69 each on average. These counts move charge from anions to cations, so they compare only between sites with like neighbours, and to about 0.03 electron. In our tests an imbalance of under 0.2 electron followed the gradient poorly."]}, "run_times": {"this_property": ["r²SCAN single point with electric field gradients (21 atoms, 176 k-points): 50 s on 4 vCPUs (Intel Xeon).", "r²SCAN single point (21 atoms, 176 k-points): 55 s on 4 vCPUs (Intel Xeon).", "Together these used 7.0 vCPU-minutes."]}}